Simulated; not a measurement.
{"formula": "AgCuZrS3", "space_group": "Cmcm", "property": "refractive index and optical absorption", "method": {"name": "r²SCAN by independent particles, moved to HSE06's gap, without excitons, local fields, phonons or spin–orbit coupling", "program": "dft", "known_error": "In our tests on 54 crystals with direct gaps over 1.2 eV, it missed the refractive index measured below the gap by 3% on average, while Abbe numbers were about a quarter too high, and absorption near the edge was often only half the measured."}, "notes": ["The onsets share the error of HSE06's gap. In our tests on nine compounds of Cu with an early transition metal, HSE06 was usually too wide, by 0.3 eV on average, and in two such oxides of Ag it was within 0.25.", "The remaining notes are on the crystal's structure and ground state.", "r²SCAN puts Cu's and Ag's filled d levels too high, so such a compound's gap is typically 0.6 to 1.1 eV too narrow, and can close."], "caution": "Some of these results are doubtful; see the notes after them.", "structure": {"cell": {"a": 3.667, "b": 12.4, "c": 9.84}, "sites": [["Ag", "4c", 0, 0.2382, 0.25], ["Cu", "4c", 0, 0.5346, 0.25], ["Zr", "4a", 0, 0, 0], ["S", "4c", 0, 0.9161, 0.25], ["S", "8f", 0, 0.3631, 0.5591]], "relaxed_in": "r²SCAN", "starting_structure": "a calculated one from the Open Quantum Materials Database"}, "values": {"refractive_index_at_long_wavelengths": 3.11, "electronic_permittivity": 9.65, "refractive_index_at_589_nm": 3.58, "refractive_index_at_589_nm_by_polarisation": {"along a": 3.65, "along b": 3.27, "along c": 3.8}, "birefringence_at_long_wavelengths": 0.311, "birefringence_at_589_nm": 0.533, "abbe_number": null, "onset_of_direct_absorption_at_1_per_μm_eV": 1.44, "onset_above_band_gap_eV": 0.05, "onset_of_direct_absorption_at_10_per_μm_eV": 2.42, "direct_absorption_at_589_nm_per_μm": 4.9, "efficiency_of_an_ideal_solar_cell_0.5_μm_thick_by_direct_absorption_percent": 31.3}, "ground_state": {"method": "r²SCAN", "program": "dft", "energy_above_hull_meV_per_atom": 31, "magnetic_order": "none"}, "notes_on_the_results": {"notes": ["Every transition is moved up by 0.60 eV, which makes the least direct gap 1.40 eV, as in HSE06. That is also its band gap.", "The transition across r²SCAN's least direct gap, at Γ, is weak: its Kane energy 2|p|²/m is 0.01 eV, as a mean over polarisations (0.03 along a, 0.00 along b and 0.00 along c). The first transition at that point whose mean Kane energy is 1 eV or more lies 1.02 eV higher.", "Some polarisation reaches 1 per μm at 1.41 eV, and at 2.17 eV all of them do, a spread of 0.76 eV. By axis, it is first reached at 1.41 eV along a, 1.63 eV along b and 2.17 eV along c.", "Up to 8 eV, the mean ε₂, smoothed by 0.1 eV, has peaks of 14 at 2.9 eV and 9.5 at 5.9 eV.", "Light of 589 nm lies above the direct gap, so the index there is the real part of a complex one, which we haven't tested and which can change fast with the wavelength. The mean index rises by 0.7459 from 656 to 486 nm, for an Abbe number of 3.5, which doesn't count, since the crystal absorbs at or near those wavelengths.", "Sunlight (AM1.5G) offers 33.1 mA/cm² above the band gap of 1.40 eV, of which a film 500 nm thick on a mirror, with no reflection at its front, absorbs 31.0. With only the radiative loss of a perfect absorber with that gap, a film's efficiency would be 31.3%."]}, "run_times": {"this_property": ["HSE06 single point with band energies (12 atoms, 96 k-points, bands at 2 k-points): 27 s on 16 vCPUs (AMD EPYC).", "r²SCAN single point with independent-particle optics (12 atoms, 180 k-points, 90-point k-mesh for the optics, 123 bands, k·p interpolation between the k-points): 37 s on 4 vCPUs (AMD EPYC).", "r²SCAN single point with independent-particle optics (12 atoms, 180 k-points, 1 k-point for the optics, 27 empty bands): 24 s on 4 vCPUs (AMD EPYC).", "Together these used 11 vCPU-minutes."]}}